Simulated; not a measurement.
{"formula": "BaInP", "space_group": "Pnma", "property": "surface energy and work function", "of": {"face": "(0 0 1)", "termination": "In, with Ba at 0.76 Å beneath it as cut"}, "method": {"name": "r²SCAN+rVV10 on a slab", "program": "dft", "known_error": "In our r²SCAN tests, work functions were 0.2 eV too low on average and up to 0.7 (37 faces of 16 crystals), and five elements' mean surface energies within 21% of measurement; compounds' are untested."}, "notes": ["The surface stress is rough: in our test on one face of a metal, it went from 0.8 to 1.9 N/m with the mesh and the thickness.", "The cut breaks 5.2 Ba–P (3.19 Å) and 5.2 In–In (2.91 Å) bonds per nm², for the two new faces together.", "The slab is bare and stoichiometric. A learned potential (PET-OMat) chose its cut and starting positions, from which r²SCAN+rVV10 relaxed it. A reconstruction may have been missed, and no other thickness was tried."], "structure": {"cell": {"a": 7.649, "b": 5.006, "c": 9.375}, "sites": [["Ba", "4c", 0.1314, 0.25, 0.1604], ["In", "4c", 0.4916, 0.25, 0.9206], ["P", "4c", 0.1582, 0.25, 0.821]], "relaxed_in": "r²SCAN+rVV10", "starting_structure": "a calculated one from the Alexandria database", "slab": {"atoms": 24, "thickness_A": 18.8, "surface_cell": {"a": 5.01, "b": 7.65, "gamma": 90.0}}}, "values": {"surface_energy_J_per_m2": 0.68, "work_function_eV": 3.49, "tensile_surface_stress_averaged_over_directions_N_per_m": 1.4, "outer_atoms_move_out_from_slab_middle_A": {"In": 0.18}}, "ground_state": {"method": "r²SCAN+rVV10", "program": "dft", "energy_above_hull_meV_per_atom": 0, "magnetic_order": "none"}, "run_times": {"this_property": ["The learned potential PET-OMat, first guess at the structure, which DFT may not use (12 atoms): 7 s on 4 vCPUs (AMD EPYC).", "The learned potential PET-OMat, screening and relaxations of candidate slabs, 3 runs (at most 112 atoms): from 40 s (1 face) to 4.4 min (13 faces) on 16 vCPUs (AMD EPYC), summing to 5.9 min.", "r²SCAN+rVV10 relaxation in a fixed cell, 4 runs (24 atoms, cell with vacuum): from 31 s (24 k-points, 5 steps) to 2.1 min (32 k-points, 6 steps) on 16 vCPUs (Intel Xeon), summing to 4.6 min.", "r²SCAN+rVV10 single point, 7 runs: from 12 s (12 atoms, 616 k-points) to 96 s (24 atoms, 66 k-points, cell with vacuum) on 16 vCPUs, summing to 5.0 min.", "Together these used 4.1 vCPU-hours.", "These runs were for 4 cuts of its faces together."]}}